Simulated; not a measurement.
{"material": "amorphous Ta₃₇Hf₃₅Ge₂₂W₆ oxide", "nominal_atomic_percent": {"Ge": 6.78, "Hf": 10.79, "O": 69.18, "Ta": 11.4, "W": 1.85}, "how_its_cells_were_made": "The learned potential PET-MAD-S 1.6 cooled 6 melts of about 102 atoms (starting temperature 4300 to 4500 K) at 95 to 99 K/ps, with its pressure corrected to DFT's, to 45% of their starting temperature, and then to 300 K in a few ps. VASP, in r²SCAN+rVV10 without spin, then relaxed each glass's atoms and volume at 0 K. Springs kept the hot anions from pairing. So fast a quench leaves more disorder than a real glass has, and the composition may really crystallise or unmix.", "cells": 6, "density": {"method": "The volume that VASP's r²SCAN+rVV10 gave after the learned potential's quench.", "known_error": "It was 4% from the measured density (root mean square) in 45 oxide glasses and dense films.", "g_per_cm3": 7.16}, "thermal_conductivity": {"method": "Calculated by the harmonic theory of Allen and Feldman, in r²SCAN+rVV10 without spin, by our plane-wave PAW DFT code. That relaxed each cell's atoms again at its volume, to 0.003 eV/Å, and found its force constants by perturbation theory, at 500 eV and Γ. They were interpolated to 4×4×4 wavevectors, with the long-ranged forces of the Born charges. A mode's diffusivity sums its couplings to the others by the heat flux, and we gave that sum's delta function a Gaussian's standard deviation of 1.1 meV, which is four spacings of the lower half of the modes. The modes have Bose–Einstein statistics, and the structure is frozen at every temperature. Anharmonicity, the long free paths of sound waves, any electrons' heat and a film's interfaces are left out.", "known_error": "It usually reads low, and it failed its check on films. For about 55 bulk oxide glasses at room temperature, it gave a median 0.8 of the measured value, and 0.65 to 1.1 for eight in ten. About a quarter of those were measured as diffusivities, which we multiplied by our own heat capacities. For 19 oxide and nitride films the median was 0.8 too, but that range was 0.5 to 1.6, and it predicted the changes between one laboratory's films no better than assuming none. In–Zn and In–Ga–Zn oxides read 0.45 to 0.75, and no oxide of Hf or Zr could be checked. Other temperatures are nearly unchecked, and the cold values can be much lower still, as Si₃N₄'s was at 100 K.", "numerical_tests": "In tests on three to fourteen oxide cells each, other k-points, a higher cutoff or HSE06 moved the value at 300 K by under 2%. Twice the atoms moved Al₂O₃'s by 2%, and SiO₂'s by −1 ± 8%. VASP's force constants, with our own sum, agreed within 3% in two cells.", "cautions": ["Some of these results are doubtful; see the notes after them."], "at_300_k_w_per_m_k": 0.635, "its_standard_error_over_the_cells": 0.02, "by_cell_at_300_k_w_per_m_k": {"1": 0.606, "2": 0.701, "3": 0.561, "4": 0.658, "5": 0.645, "6": 0.64}, "thermal_diffusivity_at_300_k_mm2_per_s": 0.288, "by_temperature_w_per_m_k": {"100 K": 0.337, "150 K": 0.447, "200 K": 0.528, "250 K": 0.589, "300 K": 0.635, "400 K": 0.697, "500 K": 0.734, "600 K": 0.756}, "notes_on_the_results": {"cautions": ["In cells 1, 2 and 5, some interpolated modes away from Γ are imaginary, and are left out."]}}, "minimum_thermal_conductivity": {"method": "Cahill and Pohl's formula, for comparison, with the speeds of sound from Voigt's averages of VASP's r²SCAN+rVV10 elastic constants. For those a learned potential proposed how the ions follow a strain.", "known_error": "For about 75 oxides and nitrides, the value at 300 K was a median 1.0 times the measured one, and 0.7 to 1.6 for eight in ten. Such cells' Young's moduli average about a fifth under the measured ones, so the speeds are probably a tenth low.", "longitudinal_and_transverse_speeds_km_per_s": [4.06, 2.19], "at_300_k_w_per_m_k": 0.76, "at_high_temperature_w_per_m_k": 0.82}, "thermodynamics": {"method": "Our harmonic sums over the same r²SCAN+rVV10 modes of our DFT code, at constant volume.", "known_error": "They weren't checked against measurements. They leave out anharmonicity, expansion, the glass transition and the configurational entropy.", "heat_capacity_j_per_g_k": {"100 K": 0.134, "150 K": 0.195, "200 K": 0.243, "250 K": 0.28, "300 K": 0.308, "400 K": 0.345, "500 K": 0.368, "600 K": 0.382}, "vibrational_entropy_at_300_k_j_per_k_and_mole_of_atoms": 20.1, "zero_point_energy_mev_per_atom": 72.4}, "vibrations": {"method": "Our sums over the same harmonic r²SCAN+rVV10 modes and Allen–Feldman diffusivities of our DFT code, with the cells pooled. A participation ratio is 1 where all atoms share a mode's energy equally.", "known_error": "They weren't checked against measurements. In four cells of various glasses, VASP's wavenumbers agreed within about 5 cm⁻¹ (root mean square). So small a cell describes the lowest band poorly, and overstates a localised mode's participation ratio.", "columns": ["per cent of the modes", "their mean diffusivity in mm²/s", "per cent of the conductivity at 300 K", "their mean participation ratio at Γ", "per cent of the infrared intensity at Γ, by the Born charges of every cell"], "by_wavenumber_per_cm": {"0 to 100": [10.8, 0.495, 25.0, 0.25, 0.6], "100 to 200": [18.2, 0.313, 25.9, 0.34, 3.9], "200 to 300": [16.0, 0.249, 16.9, 0.37, 9.7], "300 to 400": [12.7, 0.241, 11.5, 0.32, 14.5], "400 to 500": [11.7, 0.188, 7.2, 0.25, 15.3], "500 to 600": [8.3, 0.18, 4.1, 0.17, 14.1], "600 to 700": [6.5, 0.24, 3.5, 0.17, 16.7], "700 to 800": [6.3, 0.279, 3.2, 0.2, 14.3], "800 to 900": [5.4, 0.287, 2.1, 0.18, 8.0], "900 to 1000": [3.9, 0.142, 0.6, 0.1, 2.9], "1000 to 1100": [0.2, 0.011, 0.0, 0.03, 0.1]}}, "dielectric_response": {"method": "Perturbation theory in r²SCAN+rVV10 by our DFT code, on a shifted 2×2×2 mesh, with the ions' part from the harmonic modes at Γ. One soft mode can dominate that part in a cell, so these are medians over every cell.", "known_error": "These weren't themselves checked against measurements. In 356 oxide cells both constants were a median 2% above those of a method in VASP, whose static constant erred by about 25% against measured oxides. That one was 1.6 to 1.8 times too high for five of nine films with much La or Zr, and only 0.4 to 0.6 of the four highest measured constants, those of Nb₂O₅, SrTa₂O₆, LaLuO₃ and a bismuth borate.", "electronic_dielectric_constant": 3.86, "static_dielectric_constant": 15.8, "mean_born_charges_e": {"Ge": 3.83, "Hf": 5.07, "O": -2.26, "Ta": 5.67, "W": 5.56}}, "run_times": ["r²SCAN+rVV10 relaxation, perturbation theory with a field and Allen–Feldman sums in our DFT code, 6 runs (97 to 104 atoms): 621 to 888 s each on 16 vCPUs (AMD EPYC)."]}